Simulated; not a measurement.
{"formula": "Al2O3", "space_group": "R-3c", "property": "sound speeds, the Debye temperature, and rough estimates of the thermal conductivity", "method": {"name": "Christoffel's equation for sound, starting from the crystal as relaxed in r²SCAN+D4", "program": "dft", "run_in": "r²SCAN+D4", "by_quantity": ["Debye temperature, longitudinal speed of sound, transverse speed of sound: r²SCAN+D4, from the elastic constants"], "in_general": "The elastic constants, from strained cells in the ground state's own method, give the speeds and the Debye temperature. Cahill's model gives the conductivity of a glass, and Slack's formula a rough one for the crystal, with no scattering calculated and the anharmonicity guessed from Poisson's ratio. In our test on 51 measured crystals, with r²SCAN's elastic constants, Slack's was typically off by a factor of 2.6, either way. The ground state's own program gives the stresses. Our own scripts fit the elastic constants to them, and apply the published formulas."}, "values": {"longitudinal_sound_speed_of_a_polycrystal_in_km/s": 10.98, "shear_sound_speed_of_a_polycrystal_in_km/s": 6.47, "Debye_mean_of_the_sound_speeds_in_km/s": 7.15, "highest_sound_speed_in_any_direction_in_km/s": 11.35, "lowest_sound_speed_in_any_direction_in_km/s": 5.89, "acoustic_impedance_of_a_polycrystal_in_MRayl": 44.1, "Debye_temperature_from_the_elastic_constants_in_K": 1046, "least_lattice_thermal_conductivity_at_300_K_by_Cahill's_model_in_W/(m_K)": 1.81, "lattice_thermal_conductivity_at_300_K_by_Slack's_formula_in_W/(m_K)": 54.0}, "structure": {"cell": {"a": 4.748, "c": 12.963}, "sites": [["Al", "12c", 0, 0, 0.1481], ["O", "18e", 0.3064, 0, 0.25]], "relaxed_in": "r²SCAN+D4", "starting_structure": "a measured one from the Crystallography Open Database"}, "notes_on_the_results": {"notes": ["Sound, from the elastic constants by the DFT code's r²SCAN+D4: in a polycrystal 10.98 km/s lengthwise and 6.47 in shear, from a bulk modulus of 260 GPa, a shear modulus of 168 GPa and a density of 4.01 g/cm³. Its acoustic impedance is 44.1 MRayl.", "The three waves' speeds in km/s are 11.24, 6.80 and 5.89 along a; 11.27, 6.19 and 6.19 along c. Over all directions they range from 5.89 to 11.35.", "Debye temperature: 1046 K, from a mean speed of 7.15 km/s, which is over the single crystal's directions and weights the slowest waves most.", "Cahill's model gives 1.81 W/(m K) at 300 K for the conductivity that its lattice would have as a glass, which is roughly the least that it could have.", "Slack's formula gives 54 W/(m K) at 300 K, for 10 atoms in the primitive cell and a Grüneisen parameter of 1.43, which is only guessed from Poisson's ratio, 0.23. No scattering of phonons was calculated.", "A scan of these strained cells with the program dftd4 found no sharp step in D4."]}, "run_times": {"this_calculation": ["r²SCAN+D4 relaxation in a fixed cell for the elastic constants, 4 runs (10 atoms, 6×6×6 k-mesh): from 17 s (4 steps) to 34 s (5 steps) on 16 vCPUs (Intel Xeon), summing to 99 s.", "r²SCAN+D4 relaxation in a fixed cell for the elastic constants (10 atoms, 6×6×6 k-mesh, 2 steps): 12 s on 4 vCPUs (AMD EPYC).", "dftd4, D4 dispersion coefficients under strain (10 atoms): 1 s on 4 vCPUs (Intel Xeon).", "Together these used 27 vCPU-minutes."]}}